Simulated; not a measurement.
{"series": "Capture at the levels of v_Hf in Hf₀.₅Zr₀.₅O₂ in hafnia's polar orthorhombic form, with Hf and Zr in alternate (001) planes", "what_changes": "the charge", "about": "These values are gathered from the members' own records, and the series may have further members that aren't given here. A pair of members is compared in the methods that have both. The methods disagree on it if two put it in opposite orders, each by more than any stated margin, and it's otherwise too close to tell if one is within that margin. Signs are counted likewise. A percentage is null where the mean size is within the margin. Agreement between methods doesn't show that they're right.", "quantities": [{"quantity": "the level above the valence band, in eV", "methods_and_checks": ["DFT, in supercells of 120 to 224 sites, with the screened hybrid HSE06, r²SCAN with 1/ε∞ of exact exchange (DD-r²SCAN), the middle-range hybrid HISS and plain r²SCAN. Each has its own band edges and its own curves, along the line between the two charges' minima. A small v is a vacancy. HSE06's levels passed their lab check, missing 55 measured ones, mostly in Si, Ge and GaN, by 0.13 eV on average (10% of the gap), while HISS's and r²SCAN's failed it. HSE06's differences within a host missed by 0.14 eV, nearly their own mean size, its only three in oxides were about 0.4 eV too shallow, and no gate oxide or silicon nitride was checked."], "members": [{"member": "(0/-1)", "note": "Its own record has further notes.", "HSE06": 1.57, "DD-r²SCAN": 1.76, "HISS": 2.09, "r²SCAN": 0.68}, {"member": "(-1/-2)", "HSE06": 1.9, "DD-r²SCAN": 2.25, "HISS": 2.43, "r²SCAN": 1.11}, {"member": "(-2/-3)", "note": "-3 is never the stable charge. Its own record has further notes.", "HSE06": 2.17, "DD-r²SCAN": 2.27, "HISS": 2.65, "r²SCAN": 1.2}, {"member": "(-3/-4)", "note": "-3 is never the stable charge. Its own record has further notes.", "HSE06": 1.72, "DD-r²SCAN": 2.16, "HISS": 2.34}]}, {"quantity": "the mean of the two charges' relaxation energies, in eV", "methods_and_checks": ["DFT, in supercells of 120 to 224 sites, with the screened hybrid HSE06, r²SCAN with 1/ε∞ of exact exchange (DD-r²SCAN), the middle-range hybrid HISS and plain r²SCAN. Each has its own band edges and its own curves, along the line between the two charges' minima. A small v is a vacancy. These missed their lab check: 20 in HSE06, mostly in GaN, were too large by 0.17 eV on average (53% of their mean), as an offset and not a factor, though changes within a host were good to 28%."], "members": [{"member": "(0/-1)", "note": "Its own record has further notes.", "HSE06": 3.19, "DD-r²SCAN": 3.35, "HISS": 3.72, "r²SCAN": 2.55}, {"member": "(-1/-2)", "HSE06": 1.54, "DD-r²SCAN": 1.58, "HISS": 1.68, "r²SCAN": 1.22}, {"member": "(-2/-3)", "note": "-3 is never the stable charge. Its own record has further notes. HSE06's, DD-r²SCAN's, HISS's and r²SCAN's rest on an extended curve.", "HSE06": 3.64, "DD-r²SCAN": 3.81, "HISS": 4.33, "r²SCAN": 2.92}, {"member": "(-3/-4)", "note": "-3 is never the stable charge. Its own record has further notes.", "HSE06": 1.53, "DD-r²SCAN": 1.62, "HISS": 1.78, "r²SCAN": 1.18}], "agreement": {"margin": 0.03, "all methods": {"on_each_member's_sign": {"disagree": 0}, "on_each_pair's_order": {"agree": 5}}, "DD-r²SCAN against HSE06": {"on_each_member's_sign": {"disagree": 0}, "on_each_pair's_order": {"agree": 5, "disagree": 0}, "mean_difference": 0.115, "mean_absolute_difference_as_percent_of_the_mean_size": 4.6, "mean_absolute_difference_in_changes_between_members_as_percent_of_their_mean_size": 5.8}, "HISS against HSE06": {"on_each_member's_sign": {"disagree": 0}, "on_each_pair's_order": {"agree": 5, "disagree": 0}, "mean_difference": 0.403, "mean_absolute_difference_as_percent_of_the_mean_size": 16.3, "mean_absolute_difference_in_changes_between_members_as_percent_of_their_mean_size": 24.2}, "r²SCAN against HSE06": {"on_each_member's_sign": {"disagree": 0}, "on_each_pair's_order": {"agree": 5, "disagree": 0}, "mean_difference": -0.508, "mean_absolute_difference_as_percent_of_the_mean_size": 20.5, "mean_absolute_difference_in_changes_between_members_as_percent_of_their_mean_size": 18.7}}}, {"quantity": "the classical barrier to capturing an electron, in eV, where the level is in the gap and the curves give one under 2.5", "methods_and_checks": ["DFT, in supercells of 120 to 224 sites, with the screened hybrid HSE06, r²SCAN with 1/ε∞ of exact exchange (DD-r²SCAN), the middle-range hybrid HISS and plain r²SCAN. Each has its own band edges and its own curves, along the line between the two charges' minima. A small v is a vacancy. These missed their lab check: half of 16 in HSE06 were 0.12 to 2.3 eV where the measured activation energy is under 0.09, so a high one doesn't show that the real capture is slow."], "members": [{"member": "(0/-1)", "note": "Its own record has further notes. HSE06's, DD-r²SCAN's, HISS's and r²SCAN's rest on an extended curve.", "HSE06": 0.02, "DD-r²SCAN": 0.0, "HISS": 0.04, "r²SCAN": 0.0}, {"member": "(-1/-2)"}, {"member": "(-2/-3)", "note": "-3 is never the stable charge. Its own record has further notes. HSE06's, DD-r²SCAN's, HISS's and r²SCAN's rest on an extended curve.", "DD-r²SCAN": 0.05, "r²SCAN": 0.08}, {"member": "(-3/-4)", "note": "-3 is never the stable charge. Its own record has further notes."}]}, {"quantity": "the classical barrier to capturing a hole, in eV, where the level is in the gap and the curves give one under 2.5", "methods_and_checks": ["DFT, in supercells of 120 to 224 sites, with the screened hybrid HSE06, r²SCAN with 1/ε∞ of exact exchange (DD-r²SCAN), the middle-range hybrid HISS and plain r²SCAN. Each has its own band edges and its own curves, along the line between the two charges' minima. A small v is a vacancy. These missed their lab check: half of 16 in HSE06 were 0.12 to 2.3 eV where the measured activation energy is under 0.09, so a high one doesn't show that the real capture is slow."], "members": [{"member": "(0/-1)", "note": "Its own record has further notes."}, {"member": "(-1/-2)", "note": "HSE06's, DD-r²SCAN's, HISS's and r²SCAN's rest on an extended curve.", "HSE06": 0.04, "r²SCAN": 0.01}, {"member": "(-2/-3)", "note": "-3 is never the stable charge. Its own record has further notes. r²SCAN's rests on an extended curve."}, {"member": "(-3/-4)", "note": "-3 is never the stable charge. Its own record has further notes. HSE06's, DD-r²SCAN's, HISS's and r²SCAN's rest on an extended curve.", "HSE06": 0.01, "DD-r²SCAN": 0.05, "HISS": 0.06, "r²SCAN": 0.02}]}]}